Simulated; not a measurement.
{"formula": "Ba3SrP2N6", "space_group": "P-3m1", "property": "spin–orbit splittings at the band edges", "method": {"name": "r²SCAN with spin–orbit coupling", "program": "dft", "known_error": "In our tests on 11 semiconductors with no atom heavier than tellurium, r²SCAN's split-off energies were typically 5% under the measured ones (in Carrier and Wei, arXiv:cond-mat/0403409), while its gaps are usually too narrow, and its spin splittings have had only one test against measurement (Sakano et al., arXiv:1205.3005)."}, "notes": ["The bands, and so the gap, were made self-consistent with spin–orbit coupling, with no atom moved.", "The crystal has an inversion, which with time reversal keeps every level twofold, so no band's spins are split."], "structure": {"cell": {"a": 6.107, "c": 7.198}, "sites": [["Ba", "1a", 0, 0, 0], ["Ba", "2d", "1/3", "2/3", 0.2928], ["Sr", "1b", 0, 0, 0.5], ["P", "2d", "1/3", "2/3", 0.7387], ["N", "6i", 0.1842, 0.8158, 0.7308]], "relaxed_in": "r²SCAN", "starting_structure": "a calculated one from the Alexandria database"}, "values": {"r²SCAN_gap_without_the_coupling_eV": 0.97, "r²SCAN_gap_with_the_coupling_eV": 0.98, "valence_top_at": "Γ", "conduction_bottom_at": "Γ", "valence_spin_splitting_meV": 0, "valence_spin_splitting_coefficient_α_eV_Å": 0, "conduction_spin_splitting_meV": 0, "conduction_spin_splitting_coefficient_α_eV_Å": 0}, "ground_state": {"method": "r²SCAN", "program": "dft", "energy_above_hull_meV_per_atom": 65, "magnetic_order": "none"}, "notes_on_the_results": {"notes": ["Without the coupling, neither edge is a threefold level that lies clear of the other bands, so no split-off energy is given.", "The remaining notes are on the crystal's structure and ground state.", "At its size, the gap in r²SCAN is typically 20 to 40% too narrow, by our tests, and can be under half the real one."]}, "run_times": {"this_property": ["r²SCAN+SOC single point with band energies (12 atoms, 100 k-points, with a search for the band edges over many further k-points): 15 s on 16 vCPUs (AMD EPYC)."]}}